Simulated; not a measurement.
{"formula": "Nb2NiRh", "space_group": "I4/mmm", "property": "relaxed structure and formation energy", "method": {"name": "r²SCAN", "program": "dft", "known_error": "On alloys and other crystals with few anions or none in our tests, it missed measured formation enthalpies by 0.05 eV per atom and volumes by 1.5% on average. Its competing phases and elements may have used any of our builds. Put on one zero, their energies agreed within 0.13 meV per atom in nine of ten, but about one magnetic run in fifty ended in another state."}, "notes": ["A learned potential took the relaxation's first steps, and DFT finished it. No distortion of lower symmetry was looked for, except any that an order of spins or orbitals brings, so the crystal may be unstable against one.", "The hull is built from a list of measured and predicted phases of these elements, in the same method. Most of those were relaxed by a learned potential and then loosely by DFT, which in a few left the potential's cell as it was.", "In our tests the cohesive energies of 22 transition metals missed by 0.4 eV per atom on average, and a compound carries its elements' errors in proportion.", "The states at the Fermi level are averaged over about 0.1 eV.", "The formation energy is relative to bcc Nb, ferromagnetic fcc Ni and fcc Rh.", "Our list of phases has no other structure of this formula, so none was compared."], "values": {"formation_energy_eV_per_atom": -0.291, "energy_above_hull_meV_per_atom": 60, "cohesive_energy_eV_per_atom": 6.03, "band_gap_eV": 0.0, "states_at_fermi_level_per_eV_per_atom": 0.79, "unenhanced_sommerfeld_coefficient_mJ_per_K2_per_mol_of_atoms": 1.87, "density_g_per_cm3": 9.71, "volume_Å3_per_atom": 14.85, "magnetic_order": "none", "dimensions_of_bonding": 3, "is_polar": false, "nearest_neighbours_Å": {"Nb–Ni": 2.75, "Nb–Rh": 2.75}, "neighbours": {"Nb": "4 Ni at 2.75 Å, 4 Rh at 2.75 Å and 4 Nb at 2.77 Å [cuboctahedron]", "Ni": "8 Nb at 2.75 Å and 4 Rh at 2.77 Å [cuboctahedron]", "Rh": "8 Nb at 2.75 Å and 4 Ni at 2.77 Å [cuboctahedron]"}, "shortest_distances_of_other_pairs_Å": {"Ni–Ni": 3.92, "Rh–Rh": 3.92}, "lowest_mixture_of_other_formulas": [{"formula": "Nb2Rh", "space_group": "P4_2/mnm", "share_of_atoms": 0.5, "formation_energy_eV_per_atom": -0.365, "structure_is_from": "Alexandria"}, {"formula": "NbNi3", "space_group": "Pmmn", "share_of_atoms": 0.333, "formation_energy_eV_per_atom": -0.281, "structure_is_from": "the Materials Project"}, {"formula": "NbRh", "space_group": "P4/mmm", "share_of_atoms": 0.167, "formation_energy_eV_per_atom": -0.452, "structure_is_from": "the Materials Project"}], "energy_above_that_mixture_meV_per_atom": 60}, "structure": {"cell": {"a": 3.916, "c": 7.747}, "sites": [["Nb", "4d", 0, 0.5, 0.25], ["Ni", "2a", 0, 0, 0], ["Rh", "2b", 0, 0, 0.5]], "relaxed_in": "r²SCAN", "before_relaxation": {"source": "a calculated one from the Alexandria database", "space_group": "I4/mmm", "cell": {"a": 3.949, "c": 7.845}, "sites": [["Nb", "4d", 0, 0.5, 0.25], ["Ni", "2a", 0, 0, 0], ["Rh", "2b", 0, 0, 0.5]]}}, "notes_on_the_results": {"notes": ["No lower state came from starting with parallel or opposed spins."]}, "run_times": {"relaxation_and_ground_state": ["The learned potential PET-OMat, first guess at the structure, which DFT may not use (4 atoms): 7 s on 4 vCPUs (AMD EPYC).", "r²SCAN single point, 14 runs: from 6 s (4 atoms, 600 k-points, light settings) to 36 s (8 atoms, 300 k-points, spin-polarised, light settings) on 4 vCPUs (Intel Xeon), summing to 3.3 min.", "r²SCAN relaxation (4 atoms, 600 k-points, 5 steps): 20 s on 4 vCPUs (Intel Xeon).", "r²SCAN relaxation (4 atoms, 3,456 k-points, 4 steps): 12 s on 16 vCPUs (Intel Xeon).", "r²SCAN single point with band energies (4 atoms, 800 k-points, bands at 301 k-points): 19 s on 4 vCPUs (Intel Xeon).", "Together these used 20 vCPU-minutes."]}}